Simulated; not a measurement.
{"formula": "Cu3MnO6", "space_group": "P2_1/c", "property": "magnetic ground state among collinear orders", "method": {"name": "r²SCAN+U (U = 1.7 eV on Mn)", "program": "dft", "known_error": "On oxides and halides with a U in our tests, it told rightly whether a magnet has a net moment or is an antiferromagnet in 158 of 184, missed measured ordered moments by 0.3 μB on average, and gave an order to 10 of 11 that really have none. Its competing phases and elements may have used any of our builds. Put on one zero, their energies agreed within 0.13 meV per atom in nine of ten, but about one magnetic run in fifty ended in another state."}, "notes": ["The moments are spins alone, and a site's is that within a sphere whose radius is about 0.4 of its atom's shortest bond.", "A label such as Cu2 counts that element's sites, in the structure's order.", "r²SCAN binds monovalent Cu in oxides too weakly against divalent Cu and the metal, by about 0.1 eV for each Cu atom in our test against measurement. So it makes Cu₂O unstable against CuO and Cu, though the real one is stable."], "caution": "Some of these results are doubtful; see the notes after them.", "values": {"magnetic_order": "antiferromagnetic", "kind_of_order_is_decided_in_this_method": true, "net_moment_μB_per_formula_unit": 0.0, "site_moments_μB": {"Cu2": [0.27, -0.27], "Mn": [2.61, -2.61], "O1": [0.03, -0.03]}, "list_of_orders": [{"order": "the ground state's order (spins opposed in all of the Mn–Mn pairs at 4.70 Å and all at 5.36 Å)", "energy_meV_per_magnetic_atom": -0.3}, {"order": "parallel spins", "energy_meV_per_magnetic_atom": 0}, {"order": "spins opposed in none of the Mn–Mn pairs at 4.70 Å and all at 5.36 Å", "energy_meV_per_magnetic_atom": 21}, {"order": "parallel spins on Mn with Cu2 opposed", "energy_meV_per_magnetic_atom": 26}]}, "structure": {"cell": {"a": 4.699, "b": 4.863, "c": 9.742, "beta": 120.35}, "sites": [["Cu", "2a", 0, 0, 0], ["Cu", "4e", 0.2002, 0.0725, 0.7043], ["Mn", "2d", 0.5, 0, 0.5], ["O", "4e", 0.1048, 0.1929, 0.4289], ["O", "4e", 0.1925, 0.701, 0.3995], ["O", "4e", 0.4469, 0.1023, 0.2979]], "relaxed_in": "r²SCAN+U (U = 1.7 eV on Mn)", "starting_structure": "a calculated one from the Open Quantum Materials Database"}, "ground_state": {"method": "r²SCAN+U", "program": "dft", "energy_above_hull_meV_per_atom": 105}, "notes_on_the_results": {"notes": ["By their coarse meshes of k-points, the list's energies can be several meV off.", "Another structure of this formula, one from Alexandria in space group Cmmm, lies 25 meV per atom below the crystal.", "Spins are opposed in all of the Mn–Mn pairs at 4.70 Å and in none at 4.86 Å. The spins form alternating (100) layers, 4.1 Å apart.", "This is the lowest state found from 25 collinear starts. The list's distances and energies, per Mn, are from rougher runs with fewer k-points, on the structure relaxed from parallel spins. With the two compared states relaxed and with the full k-points, this state lies 6.3 meV per Mn below parallel spins. The list leaves out further states, from +33 up.", "The electrons with a U may settle in several states, and this is the lowest that a search found in this cell.", "The crystal comes out as a metal with its U, which suits insulators: a U favours moments, and an order of charges or orbitals that would open a gap can be missed."]}}